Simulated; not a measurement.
{"formula": "Li2ZnGa", "space_group": "F-43m", "property": "orbital make-up of the electronic states", "method": {"name": "r²SCAN, with Löwdin's projections of the states", "program": "our DFT code", "known_error": "In our tests on 61 crystals, our DFT code and VASP agreed within 0.05 eV on a centre and 1 point on a share nine times in ten, but another choice of orbitals often changes a share by 10 to 60% of itself, and typically moves a centre by 0.1 eV, or by 0.3 for an early metal's d and 0.7 for a metal's p."}, "notes": ["Our DFT code projects the states on free atoms' orbitals, made orthogonal by Löwdin's method, and our own script averages over energy, so counts and shares are approximate.", "A shell's centre is the mean energy of the middle 80% of its filled states, over all its element's atoms, and its marks are the means around their 10% and 90% points. Its count includes its share of the bonds, so a formally empty shell has one too.", "In our tests against measurement (in arXiv:1505.05245 and arXiv:2007.11150), r²SCAN put the d states of Zn and Cd 1.6 to 3.2 eV too high.", "Energies are from the Fermi level, and states are counted down to −17 eV. A shell may have gaps between its marks, so its centre is a mean and needn't be a level. Weight in a distant band can pull a mark far out, and the centre too.", "Densities of states are of both spins, and are converged to about 5%, except beside narrow peaks and in dips. Those at the Fermi level are averaged over about 0.1 eV, so beside a steep edge they take in its tail.", "The rest of the states lies in shells that aren't named, such as most elements' outer s, or in no orbital, as between the atoms. Most metals' empty p shells aren't projected on, so their neighbours' counts and shares take in part of that weight."], "structure": {"cell": {"a": 6.107}, "sites": [["Li", "4a", 0, 0, 0], ["Li", "4c", 0.25, 0.25, 0.25], ["Zn", "4b", 0.5, 0.5, 0.5], ["Ga", "4d", 0.75, 0.75, 0.75]], "relaxed_in": "r²SCAN", "starting_structure": "a calculated one, made by putting other elements into a structure from the Materials Project or the Crystallography Open Database and relaxing it with the learned potential PET-OMat"}, "values": {"filled_shells": {"Zn 3d": {"electrons_per_atom": 10.0, "centre_eV": -7.37, "lower_mark_eV": -7.6, "upper_mark_eV": -7.2}, "Ga 4s": {"electrons_per_atom": 1.5, "centre_eV": -6.37, "lower_mark_eV": -8.3, "upper_mark_eV": -2.5}, "Ga 4p": {"electrons_per_atom": 3.4, "centre_eV": -2.17, "lower_mark_eV": -5.3, "upper_mark_eV": -0.5}}, "states_at_the_fermi_level_per_eV_per_atom": 0.22, "mean_states_per_eV_per_atom_in_ranges_from_the_fermi_level": {"−1.5 to 0 eV": 0.3, "−0.3 to 0 eV": 0.24, "0 to 0.3 eV": 0.22, "0 to 1.5 eV": 0.15}, "shares_at_the_fermi_level_percent": {"Ga 4p": 71, "Ga 4s": 3, "Zn 3d": 1, "the rest": 25}, "states_at_the_fermi_level_per_eV_per_atom_of_its_element": {"Zn 3d": 0.011, "Ga 4s": 0.03, "Ga 4p": 0.63}}, "ground_state": {"method": "r²SCAN", "program": "our DFT code", "energy_above_hull_meV_per_atom": 0, "magnetic_order": "none"}, "notes_on_the_results": {"notes": ["Within 1.5 eV of the Fermi level the density of states, per eV and atom and averaged over about 0.1 eV, is highest (0.37) at the lower end of that range. Within 1.5 eV of the Fermi level it is lowest (0.063) at the upper end of that range."]}, "run_times": {"this_property": ["Our DFT code, r²SCAN single point with density of states (4 atoms, 10×10×10 k-mesh, 19×19×19 k-mesh for the density of states): 7 s on 4 vCPUs (AMD EPYC)."]}}